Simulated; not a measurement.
{"formula": "La3Zn4Ga4", "space_group": "Immm", "property": "electric field gradients and quadrupole couplings", "method": {"name": "r²SCAN", "program": "dft", "known_error": "In our tests on 74 crystals, 83 quadrupole couplings of various elements lay typically 10% from the measured ones, and within 25% four times in five, though small ones can be far off."}, "notes": ["The gradients are for atoms at rest. Vzz is the tensor's principal value of largest size. A coupling is the size of eQVzz/h, for the isotope's tabulated quadrupole moment Q (Stone, IAEA, INDC(NDS)-0833, 2021). A site's number counts its element's sites in the structure's order."], "caution": "Some of these results are doubtful; see the notes after them.", "structure": {"cell": {"a": 4.369, "b": 4.36, "c": 25.231}, "sites": [["La", "2a", 0, 0, 0], ["La", "4j", 0.5, 0, 0.3479], ["Zn", "4i", 0, 0, 0.2503], ["Zn", "4j", 0.5, 0, 0.0967], ["Ga", "4i", 0, 0, 0.4499], ["Ga", "4j", 0.5, 0, 0.1952]], "relaxed_in": "r²SCAN", "starting_structure": "a calculated one from the Alexandria database"}, "values": {"sites": {"La1": {"Vzz_1e21_V_per_m2": 3.87, "asymmetry": 0.38, "isotope": "139La", "quadrupole_coupling_size_MHz": 19.3, "highest_NQR_line_MHz": 4.07}, "La2": {"Vzz_1e21_V_per_m2": -3.44, "asymmetry": 0.39, "isotope": "139La", "quadrupole_coupling_size_MHz": 17.1, "highest_NQR_line_MHz": 3.62}, "Zn1": {"Vzz_1e21_V_per_m2": -3.16, "asymmetry": 0.08, "isotope": "67Zn", "quadrupole_coupling_size_MHz": 9.31, "highest_NQR_line_MHz": 2.79}, "Zn2": {"Vzz_1e21_V_per_m2": 5.77, "asymmetry": 0.29, "isotope": "67Zn", "quadrupole_coupling_size_MHz": 17.0, "highest_NQR_line_MHz": 5.03}, "Ga1": {"Vzz_1e21_V_per_m2": -1.51, "asymmetry": 0.52, "Vzz_axis": "along b", "isotope": "69Ga", "quadrupole_coupling_size_MHz": 6.23, "highest_NQR_line_MHz": 3.25}, "Ga2": {"Vzz_1e21_V_per_m2": 1.14, "asymmetry": 0.28, "Vzz_axis": "along c (towards a neighbouring Zn)", "isotope": "69Ga", "quadrupole_coupling_size_MHz": 4.71, "highest_NQR_line_MHz": 2.39}}}, "ground_state": {"method": "r²SCAN", "program": "dft", "energy_above_hull_meV_per_atom": 18, "magnetic_order": "none"}, "notes_on_the_results": {"notes": ["At Ga1, a coarser mesh of k-points changes the gradient by 11%.", "At Ga2, a coarser mesh of k-points changes the gradient by 9%.", "By Löwdin's projections, Ga1's p orbital along the axis of Vzz holds 0.98 electrons, and the two across it 0.90 each on average; Ga2's p orbital along the axis of Vzz holds 1.04 electrons, and the two across it 1.02 each on average. These counts move charge from anions to cations, so they compare only between sites with like neighbours, and to about 0.03 electron. In our tests an imbalance of under 0.2 electron followed the gradient poorly.", "At La1, La2, Zn1 and Zn2, a coarser mesh of k-points may change the gradient by up to a quarter, or by 0.04 × 10²¹ V/m² where it is small."]}, "run_times": {"this_property": ["r²SCAN single point with electric field gradients (11 atoms, 880 k-points): 24 s on 16 vCPUs (AMD EPYC).", "r²SCAN single point with electric field gradients (11 atoms, 400 k-points): 40 s on 4 vCPUs (Intel Xeon).", "r²SCAN single point (11 atoms, 400 k-points): 51 s on 4 vCPUs (AMD EPYC).", "Together these used 12 vCPU-minutes."]}}